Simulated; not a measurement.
{"series": "Knocking Mo, kicked with one shared ligand, off bare Mo(100), along the normal, after a modification (added Cl)", "what_changes": "the coverage, and with it the site", "about": "These values are gathered from the members' own records, and the series may have further members that aren't given here. A pair of members is compared in the methods that have both. The methods disagree on it if two put it in opposite orders, each by more than any stated margin, and it's otherwise too close to tell if one is within that margin. Signs are counted likewise. A percentage is null where the mean size is within the margin. Agreement between methods doesn't show that they're right.", "quantities": [{"quantity": "the least kick that takes it off, in eV", "methods_and_checks": ["Molecular dynamics in r²SCAN in VASP, on few k-points, with each threshold found to within 3%. Where surfaces are compared, each has one site, chosen for its few bonds to the host, and beside a foreign atom if any is. It needn't be the easiest site. A group's atoms all get the same velocity, and the threshold for a recoil of just one of them could be quite different. A sample was searched again in other functionals. Three thresholds in r²SCAN were checked against electron-beam damage. A threshold's largest part is the energy to free an atom, which was checked by 24 elements' cohesive energies, without zero-point or spin–orbit terms. In r²SCAN those are a mean of 0.36 eV (6%) off, and the differences between elements 0.51 eV (25%), of which 94% have the right sign. The three thresholds meet the marks that were set beforehand, but those differences miss theirs, of 20%, so a comparison between elemental solids is rough."], "members": [{"member": "1 in the cell, or 1.3 per nm²: MoCl from atom 50, with 10 bonds to Mo", "r²SCAN": 7.86}, {"member": "2 in the cell, or 2.5 per nm²: MoCl from atom 32, with 10 bonds to Mo", "r²SCAN": 7.78}, {"member": "4 in the cell, or 5.1 per nm²: MoCl from atom 48, with 10 bonds to Mo", "r²SCAN": 7.97}, {"member": "6 in the cell, or 7.6 per nm²: MoCl from atom 48, with 11 bonds to Cl and Mo", "note": "It probably has to squeeze past another atom. Its own record lists doubts.", "r²SCAN": 8.51}]}, {"quantity": "the frozen removal energy, in eV", "methods_and_checks": ["In VASP, on few k-points. The energy to take the kicked atoms far away with every atom frozen, theirs and the slab's, as single points on the r²SCAN structure. The slab and the free atoms are each neutral, and each the lowest that a few starting spins led to. The other methods start from r²SCAN's electronic states, and only rVV10 has long-range dispersion. Nothing relaxes, so it's more than a desorption energy. It can't be measured."], "members": [{"member": "1 in the cell, or 1.3 per nm²: MoCl from atom 50, with 10 bonds to Mo", "r²SCAN": 7.57, "r²SCAN+rVV10": 8.04, "PBEsol": 8.97, "RPBE": 6.95}, {"member": "2 in the cell, or 2.5 per nm²: MoCl from atom 32, with 10 bonds to Mo", "r²SCAN": 7.5, "r²SCAN+rVV10": 8.0, "PBEsol": 8.9, "RPBE": 6.87}, {"member": "4 in the cell, or 5.1 per nm²: MoCl from atom 48, with 10 bonds to Mo", "r²SCAN": 7.53, "r²SCAN+rVV10": 8.05, "PBEsol": 8.89, "RPBE": 6.84}, {"member": "6 in the cell, or 7.6 per nm²: MoCl from atom 48, with 11 bonds to Cl and Mo", "note": "Its own record lists doubts.", "r²SCAN": 7.64, "r²SCAN+rVV10": 8.23, "PBEsol": 9.14, "RPBE": 6.8}], "agreement": {"margin": 0.1, "all methods": {"on_each_member's_sign": {"agree": 4, "disagree": 0}, "on_each_pair's_order": {"agree": 0, "disagree": 1, "too_close_to_tell": 5}}, "r²SCAN+rVV10 against r²SCAN": {"on_each_member's_sign": {"agree": 4, "disagree": 0}, "on_each_pair's_order": {"agree": 2, "disagree": 0, "too_close_to_tell": 4}, "mean_difference": 0.52, "mean_absolute_difference_as_percent_of_the_mean_size": 6.9, "mean_absolute_difference_in_changes_between_members_as_percent_of_their_mean_size": null}, "PBEsol against r²SCAN": {"on_each_member's_sign": {"agree": 4, "disagree": 0}, "on_each_pair's_order": {"agree": 2, "disagree": 0, "too_close_to_tell": 4}, "mean_difference": 1.42, "mean_absolute_difference_as_percent_of_the_mean_size": 18.7, "mean_absolute_difference_in_changes_between_members_as_percent_of_their_mean_size": null}, "RPBE against r²SCAN": {"on_each_member's_sign": {"agree": 4, "disagree": 0}, "on_each_pair's_order": {"agree": 0, "disagree": 0, "too_close_to_tell": 6}, "mean_difference": -0.695, "mean_absolute_difference_as_percent_of_the_mean_size": 9.2, "mean_absolute_difference_in_changes_between_members_as_percent_of_their_mean_size": null}}}]}